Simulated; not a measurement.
{"formula": "LaZnSbS", "space_group": "R-3m", "property": "relaxed structure and formation energy", "method": {"name": "r²SCAN+rVV10", "program": "dft", "known_error": "On compounds with a large volume per atom in our tests, it missed measured formation enthalpies by 0.06 eV per atom and volumes by 1.7% on average. Its competing phases and elements may have used one too. Put on one zero, their energies agreed within 0.13 meV per atom in nine of ten, but about one magnetic run in fifty ended in another state."}, "notes": ["A learned potential took the relaxation's first steps, and DFT finished it. No distortion of lower symmetry was looked for, except any that an order of spins or orbitals brings, so the crystal may be unstable against one.", "The values with spin–orbit coupling rest on a further run, with no atom moved. All the others leave it out.", "The hull is built from a list of measured and predicted phases of these elements, in the same method. Most of those were relaxed by a learned potential and then loosely by DFT, which in a few left the potential's cell as it was.", "Our list of phases has no other structure of this formula, so none was compared."], "caution": "Some of these results are doubtful; see the notes after them.", "values": {"formation_energy_eV_per_atom": -1.319, "energy_above_hull_meV_per_atom": 66, "cohesive_energy_eV_per_atom": 4.27, "band_gap_eV": 0.0, "states_at_fermi_level_per_eV_per_atom": 0.011, "unenhanced_sommerfeld_coefficient_mJ_per_K2_per_mol_of_atoms": 0.03, "density_g_per_cm3": 5.59, "volume_Å3_per_atom": 26.6, "magnetic_order": "none", "formation_energy_with_spin_orbit_eV_per_atom": -1.319, "band_gap_with_spin_orbit_eV": 0.0, "states_at_fermi_level_with_spin_orbit_per_eV_per_atom": 0.008, "dimensions_of_bonding": 3, "is_polar": false, "nearest_neighbours_Å": {"Zn–Sb": 2.74, "La–S": 2.78}, "neighbours": {"La": "4 S (3 at 2.78 and 1 at 2.95 Å) and 3 Sb at 3.44 Å [LaS₄, all to one side, with angles of 72 and 111°]", "Zn": "4 Sb (3 at 2.74 and 1 at 2.77 Å) [tetrahedron, angles 105 to 113°]", "Sb": "4 Zn (3 at 2.74 and 1 at 2.77 Å) and 3 La at 3.44 Å", "S": "4 La (3 at 2.78 and 1 at 2.95 Å) [SLa₄ tetrahedron]"}, "shortest_distances_of_other_pairs_Å": {"Zn–Zn": 3.35, "La–Zn": 3.94}, "lowest_mixture_of_other_formulas": [{"formula": "LaSbS", "space_group": "P4/nmm", "share_of_atoms": 0.7, "formation_energy_eV_per_atom": -1.847, "structure_is_by_analogy": true}, {"formula": "LaZn13", "space_group": "Fm-3c", "share_of_atoms": 0.233, "formation_energy_eV_per_atom": -0.25, "structure_is_from": "the Materials Project"}, {"formula": "ZnS", "space_group": "F-43m", "share_of_atoms": 0.033, "formation_energy_eV_per_atom": -0.973, "structure_is_from": "the Materials Project"}, {"formula": "ZnSb", "space_group": "Pbca", "share_of_atoms": 0.033, "formation_energy_eV_per_atom": -0.055, "structure_is_from": "the Materials Project"}], "energy_above_that_mixture_meV_per_atom": 66}, "structure": {"cell": {"a": 4.583, "c": 35.09}, "sites": [["La", "6c", 0, 0, 0.1125], ["Zn", "6c", 0, 0, 0.304], ["Sb", "6c", 0, 0, 0.383], ["S", "6c", 0, 0, 0.1965]], "relaxed_in": "r²SCAN+rVV10", "before_relaxation": {"source": "a calculated one from the Alexandria database", "space_group": "R-3m", "cell": {"a": 4.633, "c": 35.204}, "sites": [["La", "6c", 0, 0, 0.1134], ["Zn", "6c", 0, 0, 0.3039], ["Sb", "6c", 0, 0, 0.3838], ["S", "6c", 0, 0, 0.1968]]}}, "notes_on_the_results": {"notes": ["The states at the Fermi level are averaged over about 0.1 eV. The mesh of k-points doesn't resolve so few, so they and the Sommerfeld coefficient are only rough.", "Through its 4 S, La shares edges with 3 La, and corners with 6 La (La–S–La 111°). That count leaves out Zn and Sb.", "The formation energy is relative to double hcp La, hcp Zn, rhombohedral Sb and orthorhombic S₈.", "No lower state came from starting with parallel spins.", "Any gap is under 0.05 eV, as the valence and conduction bands touch or nearly do. They are at most 0.02 eV apart.", "With spin–orbit coupling it has no gap, as the valence and conduction bands touch.", "Its bands, in r²SCAN+rVV10, touch or overlap only slightly, and that functional can close a real gap."]}, "run_times": {"relaxation_and_ground_state": ["The learned potential PET-MAD, first guess at the structure, which DFT may not use (8 atoms): 11 s on 4 vCPUs (Intel Xeon).", "r²SCAN+rVV10 single point, 5 runs (8 atoms): from 10 s (169 k-points, spin-polarised, light settings) to 16 s (512 k-points) on 4 vCPUs (AMD EPYC), summing to 61 s.", "r²SCAN+rVV10 relaxation (8 atoms, 242 k-points, 6 steps): 12 s on 16 vCPUs (AMD EPYC).", "r²SCAN+rVV10 single point with band energies, 2 runs (8 atoms, 338 k-points): 10 s (bands at 126 k-points) and 22 s (bands at 438 k-points) on 16 vCPUs (AMD EPYC).", "r²SCAN+rVV10 single point with band energies (8 atoms, 338 k-points, bands at 26 k-points): 15 s on 4 vCPUs (AMD EPYC).", "r²SCAN+rVV10 single point with density of states (8 atoms, 100 k-points, 800-point k-mesh for the density of states): 9 s on 16 vCPUs (AMD EPYC).", "r²SCAN+rVV10+SOC single point with density of states (8 atoms, 100 k-points, 800-point k-mesh for the density of states): 64 s on 16 vCPUs (AMD EPYC).", "r²SCAN+rVV10+SOC single point with band energies (8 atoms, 100 k-points, bands at 9 k-points): 10 s on 16 vCPUs (AMD EPYC).", "Together these used 40 vCPU-minutes."]}}